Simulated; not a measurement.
{"formula": "Zr4W3", "space_group": "P6/mmm", "property": "electric field gradients and quadrupole couplings", "method": {"name": "r²SCAN", "program": "dft", "known_error": "In our tests on 74 crystals, 83 quadrupole couplings of various elements lay typically 10% from the measured ones, and within 25% four times in five, though small ones can be far off."}, "notes": ["The gradients are for atoms at rest. Vzz is the tensor's principal value of largest size. A coupling is the size of eQVzz/h, for the isotope's tabulated quadrupole moment Q (Stone, IAEA, INDC(NDS)-0833, 2021). A site's number counts its element's sites in the structure's order.", "Spin–orbit coupling is left out, which can move the gradients at and beside W. In our tests it moved some heavy elements' by next to nothing, and Bi's in Bi₂Se₃ by over half.", "We haven't compared a gradient at W with measurement, so the known error doesn't cover it."], "caution": "Some of these results are doubtful; see the notes after them.", "values": {"sites": {"Zr1": {"Vzz_1e21_V_per_m2": -7.71, "asymmetry": 0.0, "Vzz_axis": "along c", "isotope": "91Zr", "quadrupole_coupling_size_MHz": 32.8, "highest_NQR_line_MHz": 9.84}, "Zr2": {"Vzz_1e21_V_per_m2": 19.5, "asymmetry": 0.0, "Vzz_axis": "along c (towards a neighbouring Zr)", "isotope": "91Zr", "quadrupole_coupling_size_MHz": 82.9, "highest_NQR_line_MHz": 24.9}, "W": {"Vzz_1e21_V_per_m2": 7.96, "asymmetry": 0.32}}}, "structure": {"cell": {"a": 5.308, "c": 5.65}, "sites": [["Zr", "2c", "1/3", "2/3", 0], ["Zr", "2e", 0, 0, 0.2353], ["W", "3g", 0.5, 0, 0.5]], "relaxed_in": "r²SCAN", "starting_structure": "a calculated one from the Alexandria database"}, "ground_state": {"method": "r²SCAN", "program": "dft", "energy_above_hull_meV_per_atom": 114, "magnetic_order": "none"}, "notes_on_the_results": {"notes": ["At W, a coarser mesh of k-points may change the gradient by up to a quarter, or by 0.04 × 10²¹ V/m² where it is small."]}, "run_times": {"this_property": ["r²SCAN single point with electric field gradients (7 atoms, 3,840 k-points): 10 s on 16 vCPUs (Intel Xeon).", "r²SCAN single point with electric field gradients (7 atoms, 1,584 k-points): 23 s on 4 vCPUs (Intel Xeon).", "Together these used 4.2 vCPU-minutes."]}}